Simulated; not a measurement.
{"formula": "Zr2RhZn", "space_group": "P4/mmm", "property": "electric field gradients and quadrupole couplings", "method": {"name": "r²SCAN", "program": "dft", "known_error": "In our tests on 74 crystals, 83 quadrupole couplings of various elements lay typically 10% from the measured ones, and within 25% four times in five, though small ones can be far off."}, "notes": ["The gradients are for atoms at rest. Vzz is the tensor's principal value of largest size. A coupling is the size of eQVzz/h, for the isotope's tabulated quadrupole moment Q (Stone, IAEA, INDC(NDS)-0833, 2021)."], "caution": "Some of these results are doubtful; see the notes after them.", "values": {"sites": {"Zr": {"Vzz_1e21_V_per_m2": -5.4, "asymmetry": 0.7, "isotope": "91Zr", "quadrupole_coupling_size_MHz": 23.0, "highest_NQR_line_MHz": 6.39}, "Rh": {"Vzz_1e21_V_per_m2": 4.9, "asymmetry": 0.0}, "Zn": {"Vzz_1e21_V_per_m2": -1.37, "asymmetry": 0.0, "Vzz_axis": "along c", "isotope": "67Zn", "quadrupole_coupling_size_MHz": 4.04, "highest_NQR_line_MHz": 1.21}}}, "structure": {"cell": {"a": 4.619, "c": 3.38}, "sites": [["Zr", "2e", 0, 0.5, 0.5], ["Rh", "1a", 0, 0, 0], ["Zn", "1c", 0.5, 0.5, 0]], "relaxed_in": "r²SCAN", "starting_structure": "a calculated one from the Alexandria database"}, "ground_state": {"method": "r²SCAN", "program": "dft", "energy_above_hull_meV_per_atom": 75, "magnetic_order": "none"}, "notes_on_the_results": {"notes": ["At Zr and Rh, a coarser mesh of k-points may change the gradient by up to a quarter, or by 0.04 × 10²¹ V/m² where it is small."]}, "run_times": {"this_property": ["r²SCAN single point with electric field gradients (4 atoms, 13,294 k-points): 8 s on 16 vCPUs (AMD EPYC).", "r²SCAN single point with electric field gradients (4 atoms, 5,400 k-points): 43 s on 4 vCPUs (Intel Xeon).", "Together these used 5.0 vCPU-minutes."]}}